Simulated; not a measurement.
{"formula": "YCoS3", "space_group": "Pnma", "property": "spin–orbit splittings at the band edges", "method": {"name": "r²SCAN with spin–orbit coupling", "program": "dft", "known_error": "In our tests on 11 semiconductors with no atom heavier than tellurium, r²SCAN's split-off energies were typically 5% under the measured ones (in Carrier and Wei, arXiv:cond-mat/0403409), while its gaps are usually too narrow, and its spin splittings have had only one test against measurement (Sakano et al., arXiv:1205.3005)."}, "notes": ["The bands, and so the gap, were made self-consistent with spin–orbit coupling, with no atom moved.", "The crystal has an inversion, which with time reversal keeps every level twofold, so no band's spins are split.", "Coordinates of k are in the reciprocal axes of the conventional cell."], "caution": "The crystal's structure or ground state is in some doubt; see the notes after the results.", "values": {"r²SCAN_gap_without_the_coupling_eV": 0.41, "r²SCAN_gap_with_the_coupling_eV": 0.41, "valence_top_at": "Γ", "conduction_bottom_at": "near k = (0, 0.3, 0.4)", "valence_spin_splitting_meV": 0, "valence_spin_splitting_coefficient_α_eV_Å": 0, "conduction_spin_splitting_meV": 0, "conduction_spin_splitting_coefficient_α_eV_Å": 0}, "structure": {"cell": {"a": 7.581, "b": 3.602, "c": 12.431}, "sites": [["Y", "4c", 0.0882, 0.25, 0.1729], ["Co", "4c", 0.3322, 0.25, 0.9535], ["S", "4c", 0.1944, 0.25, 0.7899], ["S", "4c", 0.3412, 0.25, 0.5046], ["S", "4c", 0.5017, 0.25, 0.0996]], "relaxed_in": "r²SCAN", "starting_structure": "a guess, made by putting other elements into a known structure and scaling its cell"}, "ground_state": {"method": "r²SCAN", "program": "dft", "energy_above_hull_meV_per_atom": 69, "magnetic_order": "none"}, "notes_on_the_results": {"notes": ["Without the coupling, neither edge is a threefold level that lies clear of the other bands, so no split-off energy is given.", "The remaining notes are on the crystal's structure and ground state.", "In r²SCAN, a gap as narrow as this crystal's is often half the real one, or less."]}, "run_times": {"this_property": ["r²SCAN+SOC single point with band energies (20 atoms, 48 k-points, with a search for the band edges over many further k-points): 26 s on 16 vCPUs (AMD EPYC)."]}}